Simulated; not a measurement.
{"formula": "CaFeAuP", "space_group": "P4/nmm", "property": "magnetocrystalline anisotropy and orbital moments", "method": {"name": "r²SCAN with spin–orbit coupling, in the projected form, by second variation, summed by tetrahedra", "program": "dft", "known_error": "On 20 ferromagnetic metals in our tests, given their measured structures and orders, it had the measured easy direction for 16 and the anisotropy constant within a factor of two for 10, but another order can reverse its sign. r²SCAN has no unique form for spins that can tilt. On 60 random magnets with small cells, in the DFT code but with smearing, older PAW data and coarser k-meshes, the spin–orbit part in its multicollinear form, which we trust less, differed from the projected form's by a median of 21%, and had the other sign for 6. In the projected form, second variation came within 10% of self-consistent runs for 56 of the 58 of those that had both."}, "notes": ["In the calculated order, spins are opposed in half of the Fe–Fe pairs at 2.71 Å and in all at 3.83 Å. The real crystal's pattern can be another.", "With so heavy an element, second variation can be a third off a self-consistent result.", "The anisotropy is for 0 K, and includes the dipolar energy. We haven't tested the orbital moments against measurements.", "The remaining notes are on the crystal's structure and ground state.", "r²SCAN puts the magnetic metals Cr, Fe and Co too low in energy beside many of their compounds, so one that has been made can seem unstable, most of all where that element is among its competing phases.", "In square sheets of Fe in tetrahedra, r²SCAN gives moments that are too large, and often a gap. Real crystals with such sheets are mostly metals, with smaller moments or, as in FeSe and LiFeAs, no magnetic order.", "r²SCAN can give a metal moments that are too large, or that the real one lacks, and can choose the wrong order."], "caution": "The crystal's structure or ground state is in some doubt; see the notes after the results.", "structure": {"origin_choice": 2, "cell": {"a": 3.832, "c": 10.195}, "sites": [["Ca", "2c", 0.25, 0.25, 0.259], ["Fe", "2a", 0.75, 0.25, 0], ["Au", "2b", 0.75, 0.25, 0.5], ["P", "2c", 0.25, 0.25, 0.8737]], "relaxed_in": "r²SCAN", "starting_structure": "a calculated one from the Alexandria database"}, "values": {"anisotropy_constant_MJ_per_m3": 0.33, "anisotropy_energy_meV_per_magnetic_atom": 0.15, "easy_axis": "[1 −1 0]", "hard_axis": "[110]", "direction_is_clear_of_the_k_point_error": true, "orbital_moments_μB": {"spins along [1 −1 0]": {"Fe": 0.06}, "spins along c": {"Fe": 0.049}}}, "ground_state": {"method": "r²SCAN", "program": "dft", "energy_above_hull_meV_per_atom": 28, "magnetic_order": "antiferromagnetic"}, "notes_on_the_results": {"notes": ["Spin–orbit coupling is added to the collinear state by second variation. In r²SCAN the spin moments within atomic spheres are Fe ±2.45 μB.", "The easiest direction is [1 −1 0]. Spins along c cost 0.153 meV per magnetic atom more, and along [110], the hardest, 0.216. The barrier between the first two is K = 0.327 MJ/m³, to within about 0.012 from the k-points and how they are summed. The order has less symmetry than the crystal, and these directions are for one of its domains.", "In meV per magnetic atom, the energy along c less that along [1 −1 0] is made of +0.131 from spin–orbit coupling in second variation with smearing, −0.011 from removing the smearing and +0.033 from the dipolar fields between the atoms (without a sample's shape). Half the change in each element's spin–orbit energy is Ca +0.001, Fe +0.093, Au +0.028, P +0.015. That splits what two elements cause together equally between them, and would add up to the first part if second order were exact.", "Orbital moments are means over a site's atoms, projected on orthogonalised (Löwdin) atomic orbitals, in second variation, and positive where parallel to the atom's spin.", "The dipolar part is summed over the spin density of the run without spin–orbit coupling. It leaves out each atom's field on itself, taking an atom to be all the points that lie nearest to it. With touching spheres as the atoms, it would be +0.031 meV per magnetic atom, in place of +0.033.", "In its projected form, r²SCAN sees the spin density only along the direction that is being tested, so a tilt of the spins away from that direction has no exchange field.", "The finest k-mesh has 1,024 points. The directions' energies are summed on it by tetrahedra, which have no smearing but converge more slowly with the k-mesh. The density, the spin and orbital moments and the elements' shares have a Gaussian smearing of 0.1 eV. The PAW data and the cutoff, of 561 eV, are the defaults of the DFT code.", "The remaining notes are on the crystal's structure and ground state.", "In its magnetic order, a distortion strains the crystal by up to 0.7%, which is averaged out in the structure that is given."]}, "run_times": {"this_property": ["r²SCAN single point (16 atoms, 128 k-points, spin-polarised): 35 s on 8 vCPUs (Intel Xeon).", "NumPy and SciPy, dipolar sum over the spin density: 9 s on 8 vCPUs (Intel Xeon).", "r²SCAN single point with force-theorem magnetic anisotropy, continued from the converged state, 2 runs (16 atoms, 128 k-points, spin-polarised): 3.9 min and 8.9 min (1,024-point k-mesh for the non-self-consistent bands) on 8 vCPUs (Intel Xeon).", "Together these used 1.8 vCPU-hours."]}}